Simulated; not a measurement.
{"formula": "Dy3TaO7", "space_group": "C222_1", "property": "effective masses", "method": {"name": "r²SCAN without spin–orbit coupling or phonons, as the bare bands' conductivity masses, averaged over each edge's carriers at 300 K", "program": "Our DFT code and BoltzTraP2 26.3.1", "known_error": "We have no test with 4f electrons in the core, and in our tests against HSE06 with spin–orbit coupling, r²SCAN's mean masses were 8% off for the electrons of 12 semiconductors and 13% off for the holes of nine, which were mostly too light."}, "notes": ["A carrier's mass is the harmonic mean over directions.", "The distance to the next band is the least at one k-point, among the states within 0.1 eV of the edge.", "Spin–orbit coupling on its heavy atoms can change the masses markedly.", "Real 4f levels, which are left out, can lie within the gap, and then take the place of a band edge.", "Coordinates of k are in the reciprocal axes of the conventional cell.", "The remaining notes are on the crystal's structure and ground state.", "Dy is calculated as trivalent, with its 4f electrons held in the core, so their moment and levels are left out. Its PAW file is pslibrary's, regenerated with an added f projector that was set by agreement with VASP.", "The gap in r²SCAN is usually too narrow, but the 4f levels that are left out, above all Pr's and Tb's, can really lie inside a wide gap, and make the real one narrower still.", "The ground state's values with spin–orbit coupling are our DFT code's without it, plus the changes that VASP finds in r²SCAN, since our DFT code can't add it with our PAW files that hold 4f electrons in the core."], "structure": {"cell": {"a": 7.511, "b": 10.474, "c": 7.414}, "sites": [["Dy", "4a", 0.0349, 0, 0], ["Dy", "8c", 0.2322, 0.2681, 0.7589], ["Ta", "4a", 0.5019, 0, 0], ["O", "4b", 0, 0.1292, 0.25], ["O", "4b", 0, 0.5685, 0.25], ["O", "4b", 0, 0.861, 0.25], ["O", "8c", 0.1791, 0.3714, 0.0441], ["O", "8c", 0.2054, 0.3773, 0.4759]], "relaxed_in": "r²SCAN", "starting_structure": "a calculated one from the Materials Project"}, "values": {"electron_mass_mₑ": 1.6, "electron_masses_by_direction_mₑ": {"along c": 0.85, "along b": 2.3, "along a": 3.7}, "electron_density_of_states_mass_mₑ": 1.7, "effective_density_of_conduction_states_at_300_K_per_cm3": 5.5e+19, "conduction_bottom_at": "Γ", "distance_to_the_next_conduction_band_eV": 0.09, "hole_mass_mₑ": 2.0, "hole_masses_by_direction_mₑ": {"along a": 1.1, "along b": 2.8, "along c": 3.5}, "hole_density_of_states_mass_mₑ": 2.2, "effective_density_of_valence_states_at_300_K_per_cm3": 8e+19, "valence_top_at": "zone-boundary point k = (0, 1, 0)", "distance_to_the_next_valence_band_eV": 0.06}, "ground_state": {"method": "r²SCAN", "program": "our DFT code", "energy_above_hull_meV_per_atom": 0, "magnetic_order_without_4f_moments": "none"}, "run_times": {"this_property": ["Our DFT code, r²SCAN single point with band energies, 5 runs (22 atoms, 36 k-points): from 15 s (bands at 42 k-points) to 43 s (bands at 320 k-points) on 16 vCPUs (AMD EPYC), summing to 2.9 min.", "BoltzTraP2, band interpolation and Boltzmann transport (22 atoms, 7 bands, 496 irreducible k-points): 5 s on 4 vCPUs (AMD EPYC).", "Together these used 46 vCPU-minutes."]}}